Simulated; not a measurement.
{"formula": "BaSb2Te4", "space_group": "Cmcm", "property": "electric field gradients and quadrupole couplings", "method": {"name": "r²SCAN+rVV10", "program": "dft", "known_error": "In our tests on 74 crystals, 83 quadrupole couplings of various elements lay typically 10% from the measured ones, and within 25% four times in five, though small ones can be far off."}, "notes": ["The gradients are for atoms at rest. Vzz is the tensor's principal value of largest size. A coupling is the size of eQVzz/h, for the isotope's tabulated quadrupole moment Q (Stone, IAEA, INDC(NDS)-0833, 2021). A site's number counts its element's sites in the structure's order.", "Spin–orbit coupling is left out, which can move the gradients at and beside Sb and Te. In our tests it moved some heavy elements' by next to nothing, and Bi's in Bi₂Se₃ by over half.", "The remaining notes are on the crystal's structure and ground state.", "Without spin–orbit coupling, a narrow gap in r²SCAN+rVV10 of a compound of Sb, Te, Hg or Tl can be too wide as well as too narrow.", "With spin–orbit coupling a gap in r²SCAN+rVV10 is usually too narrow, so it needn't be nearer the real one than the gap without."], "values": {"sites": {"Ba": {"Vzz_1e21_V_per_m2": 6.47, "asymmetry": 0.03, "isotope": "137Ba", "quadrupole_coupling_size_MHz": 36.9, "highest_NQR_line_MHz": 18.5}, "Sb": {"Vzz_1e21_V_per_m2": -5.49, "asymmetry": 0.2, "Vzz_axis": "towards a neighbouring Te", "isotope": "121Sb", "quadrupole_coupling_size_MHz": 72.1, "highest_NQR_line_MHz": 21.5}, "Te1": {"Vzz_1e21_V_per_m2": -43.1, "asymmetry": 0.03}, "Te2": {"Vzz_1e21_V_per_m2": 42.9, "asymmetry": 0.59}, "Te3": {"Vzz_1e21_V_per_m2": -12.9, "asymmetry": 0.56}}}, "structure": {"cell": {"a": 4.469, "b": 14.437, "c": 15.319}, "sites": [["Ba", "4c", 0, 0.108, 0.25], ["Sb", "8f", 0, 0.3651, 0.0664], ["Te", "4a", 0, 0, 0], ["Te", "4c", 0, 0.4335, 0.25], ["Te", "8f", 0, 0.2694, 0.6117]], "relaxed_in": "r²SCAN+rVV10", "starting_structure": "a calculated one from the Alexandria database"}, "ground_state": {"method": "r²SCAN+rVV10", "program": "dft", "energy_above_hull_meV_per_atom": 67, "magnetic_order": "none"}, "notes_on_the_results": {"notes": ["By Löwdin's projections, Sb's p orbital along the axis of Vzz holds 0.91 electrons, and the two across it 0.88 each on average. These counts move charge from anions to cations, so they compare only between sites with like neighbours, and to about 0.03 electron. In our tests an imbalance of under 0.2 electron followed the gradient poorly."]}, "run_times": {"this_property": ["r²SCAN+rVV10 single point with electric field gradients (14 atoms, 80 k-points): 42 s on 4 vCPUs (AMD EPYC).", "r²SCAN+rVV10 single point (14 atoms, 80 k-points): 47 s on 4 vCPUs (AMD EPYC).", "Together these used 5.9 vCPU-minutes."]}}